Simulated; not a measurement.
{"formula": "CuGeF5", "space_group": "Immm", "property": "electronic permittivity and Born charges", "method": {"name": "HSE06 perturbation theory, with the ions held, on the structure from r²SCAN", "program": "dft", "known_error": "In our tests of HSE06 on 19 crystals without moments, the electronic permittivity was typically 2% from the measured one, and at worst 35% too low."}, "notes": ["The indices and the reflectance, at normal incidence, hold well below the gap and above the vibrations, and the polarisability is by Clausius and Mossotti's relation. A single permittivity is a mean over directions, and the single index and the reflectance follow from the mean electronic permittivity. The principal indices are listed lowest first, and the birefringence is their spread.", "Tensors have x along a and y in the plane of a and b, and a Born tensor is that of the atom at its site's listed position, with a row for each direction of the field. An element's sites are numbered in the structure's order.", "The remaining notes are on the crystal's structure and ground state.", "r²SCAN puts Cu's and Ag's filled d levels too high, so such a compound's gap is typically 1 to 2 eV too narrow, and can close."], "caution": "Some of these results are doubtful; see the notes after them.", "structure": {"cell": {"a": 3.782, "b": 6.411, "c": 7.556}, "sites": [["Cu", "2a", 0, 0, 0], ["Ge", "2c", 0.5, 0.5, 0], ["F", "2d", 0.5, 0, 0.5], ["F", "4h", 0, 0.2775, 0.5], ["F", "4i", 0, 0, 0.264]], "relaxed_in": "r²SCAN", "starting_structure": "a calculated one from the Alexandria database"}, "values": {"electronic_permittivity": 2.44, "refractive_index": 1.56, "principal_refractive_indices": [1.534, 1.546, 1.601], "birefringence": 0.066, "reflectance_below_the_gap": 0.048, "electronic_polarisability_Å3_per_formula_unit": 7.08, "electronic_permittivity_tensor": [[2.35, 0, 0], [0, 2.39, 0], [0, 0, 2.56]], "born_charges_e": [{"site": "Cu", "mean": 1.27, "tensor": [[1.31, 0, 0], [0, 1.15, 0], [0, 0, 1.33]]}, {"site": "Ge", "mean": 3.87, "tensor": [[4.27, 0, 0], [0, 3.7, 0], [0, 0, 3.63]]}, {"site": "F1", "mean": -1.28, "tensor": [[-2.49, 0, 0], [0, -0.73, 0], [0, 0, -0.62]]}, {"site": "F2", "mean": -1.01, "tensor": [[-0.92, 0, 0], [0, -1.41, 0], [0, 0, -0.69]]}, {"site": "F3", "mean": -0.92, "tensor": [[-0.63, 0, 0], [0, -0.66, 0], [0, 0, -1.48]]}]}, "ground_state": {"method": "r²SCAN", "program": "dft", "energy_above_hull_meV_per_atom": 90, "magnetic_order": "none"}, "notes_on_the_results": {"notes": ["Where the gap without exact exchange is narrow or closed, as it is here, HSE06's electronic permittivity can be far off.", "The structure's stability wasn't tested in HSE06. In r²SCAN a vibration at Γ is imaginary, at 48i cm⁻¹."]}, "run_times": {"this_property": ["HSE06 single point (7 atoms, 96 k-points): 13 s on 16 vCPUs (Intel Xeon).", "HSE06 DFPT permittivity and Born charges with their ground state (7 atoms, 96 k-points, further k-points of its own for the field's response): 97 s on 16 vCPUs (Intel Xeon).", "Together these used 29 vCPU-minutes."]}}